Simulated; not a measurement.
{"formula": "MgIrGa", "space_group": "I2_12_12_1", "property": "electric field gradients and quadrupole couplings", "method": {"name": "r²SCAN", "program": "dft", "known_error": "These runs use's own PAW data, which differ from the ground state's."}, "notes": ["The gradients are for atoms at rest. Vzz is the tensor's principal value of largest size. A coupling is the size of eQVzz/h, for the isotope's tabulated quadrupole moment Q (Stone, IAEA, INDC(NDS)-0833, 2021).", "Spin–orbit coupling is left out, which can move the gradients at and beside Ir. In our tests it moved some heavy elements' by next to nothing, and Bi's in Bi₂Se₃ by over half."], "caution": "Some of these results are doubtful; see the notes after them.", "values": {"sites": {"Mg": {"Vzz_1e21_V_per_m2": 1.4, "asymmetry": 0.1, "isotope": "25Mg", "quadrupole_coupling_size_MHz": 6.71, "highest_NQR_line_MHz": 2.01}, "Ir": {"Vzz_1e21_V_per_m2": -30.0, "asymmetry": 0.07, "Vzz_axis": "along b (towards a neighbouring Ir)", "isotope": "191Ir", "quadrupole_coupling_size_MHz": 592, "highest_NQR_line_MHz": 296}, "Ga": {"Vzz_1e21_V_per_m2": 11.3, "asymmetry": 0.8, "isotope": "69Ga", "quadrupole_coupling_size_MHz": 46.9, "highest_NQR_line_MHz": 25.8}}}, "structure": {"cell": {"a": 5.092, "b": 5.59, "c": 6.72}, "sites": [["Mg", "4c", 0, 0.25, 0.109], ["Ir", "4a", 0.5313, 0, 0.25], ["Ga", "4b", 0.25, 0.773, 0]], "relaxed_in": "r²SCAN", "starting_structure": "a calculated one from the Alexandria database"}, "ground_state": {"method": "r²SCAN", "program": "dft", "energy_above_hull_meV_per_atom": null, "magnetic_order": "none"}, "notes_on_the_results": {"notes": ["Among the atoms of Ir, Vzz lies along 2 different directions.", "By Löwdin's projections in the DFT code, Ir's d orbitals hold 8.36 electrons, and dxy + dx²−y² − (dxz + dyz)/2 − dz² is +0.08, with z along the axis of Vzz. These counts move charge from anions to cations, so they compare only between sites with like neighbours, and to about 0.03 electron. A positive imbalance makes Vzz more positive, but uneven p orbitals, which aren't counted, often outweigh it.", "The gradient at Ir is less sure than the known error says.", "At Mg and Ga, a coarser mesh of k-points may change the gradient by up to a quarter, or by 0.04 × 10²¹ V/m² where it is small.", "Where the asymmetry is near 1, Vzz's sign and axis say little.", "The remaining notes are on the crystal's structure and ground state.", "We don't give the energy above the hull, which is in doubt."]}, "run_times": {"this_property": ["r²SCAN single point with electric field gradients (6 atoms, 16×16×16 k-mesh): 2.5 min on 4 vCPUs (Intel Xeon).", "r²SCAN single point with electric field gradients on a coarser k-mesh as a check (6 atoms, 13×13×13 k-mesh): 95 s on 4 vCPUs (Intel Xeon).", "r²SCAN single point (6 atoms, 10×10×10 k-mesh): 31 s on 4 vCPUs (AMD EPYC).", "Together these used 18 vCPU-minutes."]}}